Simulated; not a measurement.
{"series": "Lone atoms going under ε-TaN(10-11)", "what_changes": "the guest", "about": "These values are gathered from the members' own records, and the series may have further members that aren't given here. A pair of members is compared in the methods that have both. The methods disagree on it if two put it in opposite orders, each by more than any stated margin, and it's otherwise too close to tell if one is within that margin. Signs are counted likewise. A percentage is null where the mean size is within the margin. Agreement between methods doesn't show that they're right.", "quantities": [{"quantity": "the shallow state's energy over that on the face, in eV", "methods_and_checks": ["Plane-wave PAW DFT in VASP 6.6.1, with its usual datasets at 450 eV. rev-vdW-DF2 made the structures, from the proposals of the learned potential PET-MAD. RPBE, BEEF-vdW and r²SCAN+rVV10 are single points on those, with all lengths scaled to each one's own lattice. The face is an ideal one, in a small cell with no other defect, and energies are electronic unless they say otherwise. The shallow zone is the first 2 to 3 Å under the face, and the deep one the next as many. The values are for one atom going under, while any others stay on the face. Our check against measurements, mostly quoted ones, had only lone atoms in pure metals, with no halogen and only two on a lattice site. It added the interstitials' zero-point energies. For the deepest H's energy against the enthalpy of solution in the bulk, in 14 cases (H), rev-vdW-DF2 was off by a mean 0.11 eV (24% of their mean size), and by 21% in the changes between them, which met our mark. The first figure is 42% in RPBE, 52% in BEEF-vdW and 23% in r²SCAN+rVV10. For the face's state against the deepest, beside the enthalpy of segregation, in 15 cases (C, S, Si and H), rev-vdW-DF2 was off by a mean 0.29 eV (23% of their mean size), and by 56% in the changes between them, which missed our mark. The first figure is 25% in RPBE, 25% in BEEF-vdW and 30% in r²SCAN+rVV10. Those on a lattice site were off by 0.70 eV (50%) and 0.75 eV (79%), against measurements that we had marked beforehand as weak. For the barriers against measured ones, most of which are of diffusion in the bulk and were set beside the inner hop's, in 15 cases (C, H, N and O), rev-vdW-DF2 was off by a mean 0.24 eV (18% of their mean size), and by 34% in the changes between them, which missed our mark. The first figure is 17% in RPBE, 19% in BEEF-vdW and 19% in r²SCAN+rVV10."], "members": [{"member": "H", "note": "The top before the deep state is mainly a motion of other atoms than the one that goes in, so its prefactors are rough.", "rev-vdW-DF2": 1.32, "RPBE": 1.36, "BEEF-vdW": 1.39, "r²SCAN+rVV10": 1.36}, {"member": "B", "note": "The shallow state isn't the lowest that was found. A structure with one of the film's atoms moved by over 1.5 Å lies 2.16 eV lower, in rev-vdW-DF2 on the structures' mesh, and such structures weren't sought for themselves. The top before the shallow state may be too high, as another route couldn't be settled in DFT. Its proposed saddle didn't converge. The top before the deep state is mainly a motion of other atoms than the one that goes in, so its prefactors are rough.", "rev-vdW-DF2": 1.86, "RPBE": 1.71, "BEEF-vdW": 1.69, "r²SCAN+rVV10": 1.92}, {"member": "C", "note": "The shallow state has one of the film's atoms 1.5 Å off its site, so its energy includes that rearrangement. The shallow state isn't the lowest that was found. A structure with one of the film's atoms moved by over 1.5 Å lies 0.90 eV lower, in rev-vdW-DF2 on the structures' mesh, and such structures weren't sought for themselves. The deep state isn't the lowest that was found. A structure with one of the film's atoms moved by over 1.5 Å lies 0.29 eV lower, in rev-vdW-DF2 on the structures' mesh, and such structures weren't sought for themselves. The top before the shallow state is mainly a motion of other atoms than the one that goes in, so its prefactors are rough. The top before the deep state is mainly a motion of other atoms than the one that goes in, so its prefactors are rough.", "rev-vdW-DF2": 0.66, "RPBE": 0.48, "BEEF-vdW": 0.59, "r²SCAN+rVV10": 0.72}, {"member": "O", "note": "The shallow state isn't the lowest that was found. A structure with one of the film's atoms moved by over 1.5 Å lies 0.85 eV lower, in rev-vdW-DF2 on the structures' mesh, and such structures weren't sought for themselves. The top before the deep state has a minimum on its outer side that lies 0.23 eV under that side's state, so the barrier from there is that much higher.", "rev-vdW-DF2": 2.46, "RPBE": 2.75, "BEEF-vdW": 2.64, "r²SCAN+rVV10": 2.53}, {"member": "F", "note": "The shallow state isn't the lowest that was found. A structure with one of the film's atoms moved by over 1.5 Å lies 0.38 eV lower, in rev-vdW-DF2 on the structures' mesh, and such structures weren't sought for themselves. The top before the shallow state is mainly a motion of other atoms than the one that goes in, so its prefactors are rough.", "rev-vdW-DF2": 4.08, "RPBE": 4.52, "BEEF-vdW": 4.32, "r²SCAN+rVV10": 4.04}], "agreement": {"margin": 0.05, "all methods": {"on_each_member's_sign": {"agree": 5, "disagree": 0}, "on_each_pair's_order": {"agree": 10, "disagree": 0}}, "RPBE against rev-vdW-DF2": {"on_each_member's_sign": {"agree": 5, "disagree": 0}, "on_each_pair's_order": {"agree": 10, "disagree": 0}, "mean_difference": 0.088, "mean_absolute_difference_as_percent_of_the_mean_size": 10.6, "mean_absolute_difference_in_changes_between_members_as_percent_of_their_mean_size": 21.1}, "BEEF-vdW against rev-vdW-DF2": {"on_each_member's_sign": {"agree": 5, "disagree": 0}, "on_each_pair's_order": {"agree": 10, "disagree": 0}, "mean_difference": 0.05, "mean_absolute_difference_as_percent_of_the_mean_size": 7.0, "mean_absolute_difference_in_changes_between_members_as_percent_of_their_mean_size": 13.4}, "r²SCAN+rVV10 against rev-vdW-DF2": {"on_each_member's_sign": {"agree": 5, "disagree": 0}, "on_each_pair's_order": {"agree": 10, "disagree": 0}, "mean_difference": 0.038, "mean_absolute_difference_as_percent_of_the_mean_size": 2.6, "mean_absolute_difference_in_changes_between_members_as_percent_of_their_mean_size": 3.0}}}, {"quantity": "the deep state's energy over that on the face, in eV", "methods_and_checks": ["Plane-wave PAW DFT in VASP 6.6.1, with its usual datasets at 450 eV. rev-vdW-DF2 made the structures, from the proposals of the learned potential PET-MAD. RPBE, BEEF-vdW and r²SCAN+rVV10 are single points on those, with all lengths scaled to each one's own lattice. The face is an ideal one, in a small cell with no other defect, and energies are electronic unless they say otherwise. The shallow zone is the first 2 to 3 Å under the face, and the deep one the next as many. The values are for one atom going under, while any others stay on the face. Our check against measurements, mostly quoted ones, had only lone atoms in pure metals, with no halogen and only two on a lattice site. It added the interstitials' zero-point energies. For the deepest H's energy against the enthalpy of solution in the bulk, in 14 cases (H), rev-vdW-DF2 was off by a mean 0.11 eV (24% of their mean size), and by 21% in the changes between them, which met our mark. The first figure is 42% in RPBE, 52% in BEEF-vdW and 23% in r²SCAN+rVV10. For the face's state against the deepest, beside the enthalpy of segregation, in 15 cases (C, S, Si and H), rev-vdW-DF2 was off by a mean 0.29 eV (23% of their mean size), and by 56% in the changes between them, which missed our mark. The first figure is 25% in RPBE, 25% in BEEF-vdW and 30% in r²SCAN+rVV10. Those on a lattice site were off by 0.70 eV (50%) and 0.75 eV (79%), against measurements that we had marked beforehand as weak. For the barriers against measured ones, most of which are of diffusion in the bulk and were set beside the inner hop's, in 15 cases (C, H, N and O), rev-vdW-DF2 was off by a mean 0.24 eV (18% of their mean size), and by 34% in the changes between them, which missed our mark. The first figure is 17% in RPBE, 19% in BEEF-vdW and 19% in r²SCAN+rVV10."], "members": [{"member": "H", "note": "The top before the deep state is mainly a motion of other atoms than the one that goes in, so its prefactors are rough.", "rev-vdW-DF2": 1.5, "RPBE": 1.55, "BEEF-vdW": 1.55, "r²SCAN+rVV10": 1.54}, {"member": "B", "note": "The shallow state isn't the lowest that was found. A structure with one of the film's atoms moved by over 1.5 Å lies 2.16 eV lower, in rev-vdW-DF2 on the structures' mesh, and such structures weren't sought for themselves. The top before the shallow state may be too high, as another route couldn't be settled in DFT. Its proposed saddle didn't converge. The top before the deep state is mainly a motion of other atoms than the one that goes in, so its prefactors are rough.", "rev-vdW-DF2": 3.53, "RPBE": 3.34, "BEEF-vdW": 3.35, "r²SCAN+rVV10": 3.62}, {"member": "C", "note": "The shallow state has one of the film's atoms 1.5 Å off its site, so its energy includes that rearrangement. The shallow state isn't the lowest that was found. A structure with one of the film's atoms moved by over 1.5 Å lies 0.90 eV lower, in rev-vdW-DF2 on the structures' mesh, and such structures weren't sought for themselves. The deep state isn't the lowest that was found. A structure with one of the film's atoms moved by over 1.5 Å lies 0.29 eV lower, in rev-vdW-DF2 on the structures' mesh, and such structures weren't sought for themselves. The top before the shallow state is mainly a motion of other atoms than the one that goes in, so its prefactors are rough. The top before the deep state is mainly a motion of other atoms than the one that goes in, so its prefactors are rough.", "rev-vdW-DF2": 3.45, "RPBE": 3.44, "BEEF-vdW": 3.45, "r²SCAN+rVV10": 3.71}, {"member": "O", "note": "The shallow state isn't the lowest that was found. A structure with one of the film's atoms moved by over 1.5 Å lies 0.85 eV lower, in rev-vdW-DF2 on the structures' mesh, and such structures weren't sought for themselves. The top before the deep state has a minimum on its outer side that lies 0.23 eV under that side's state, so the barrier from there is that much higher.", "rev-vdW-DF2": 2.35, "RPBE": 2.66, "BEEF-vdW": 2.53, "r²SCAN+rVV10": 2.37}, {"member": "F", "note": "The shallow state isn't the lowest that was found. A structure with one of the film's atoms moved by over 1.5 Å lies 0.38 eV lower, in rev-vdW-DF2 on the structures' mesh, and such structures weren't sought for themselves. The top before the shallow state is mainly a motion of other atoms than the one that goes in, so its prefactors are rough.", "rev-vdW-DF2": 3.86, "RPBE": 4.29, "BEEF-vdW": 4.08, "r²SCAN+rVV10": 3.81}, {"member": "Si", "note": "The deep state has one of the film's atoms 1.4 Å off its site, so its energy includes that rearrangement. The deep state isn't the lowest that was found. A structure with one of the film's atoms moved by over 1.5 Å lies 1.17 eV lower, in rev-vdW-DF2 on the structures' mesh, and such structures weren't sought for themselves.", "rev-vdW-DF2": 7.78, "RPBE": 7.7, "BEEF-vdW": 7.78, "r²SCAN+rVV10": 8.29}, {"member": "P", "note": "The deep state has one of the film's atoms 1.4 Å off its site, so its energy includes that rearrangement.", "rev-vdW-DF2": 8.08, "RPBE": 8.2, "BEEF-vdW": 8.2, "r²SCAN+rVV10": 8.65}, {"member": "S", "note": "The top before the deep state is mainly a motion of other atoms than the one that goes in, so its prefactors are rough.", "rev-vdW-DF2": 9.04, "RPBE": 9.0, "BEEF-vdW": 9.03, "r²SCAN+rVV10": 9.59}, {"member": "Cl", "note": "The deep state isn't the lowest that was found. A structure with one of the film's atoms moved by over 1.5 Å lies 0.53 eV lower, in rev-vdW-DF2 on the structures' mesh, and such structures weren't sought for themselves.", "rev-vdW-DF2": 9.65, "RPBE": 9.83, "BEEF-vdW": 9.84, "r²SCAN+rVV10": 10.18}], "agreement": {"margin": 0.05, "all methods": {"on_each_member's_sign": {"agree": 9, "disagree": 0}, "on_each_pair's_order": {"agree": 35, "disagree": 1}}, "RPBE against rev-vdW-DF2": {"on_each_member's_sign": {"agree": 9, "disagree": 0}, "on_each_pair's_order": {"agree": 35, "disagree": 1}, "mean_difference": 0.0856, "mean_absolute_difference_as_percent_of_the_mean_size": 2.9, "mean_absolute_difference_in_changes_between_members_as_percent_of_their_mean_size": 6.4}, "BEEF-vdW against rev-vdW-DF2": {"on_each_member's_sign": {"agree": 9, "disagree": 0}, "on_each_pair's_order": {"agree": 35, "disagree": 1}, "mean_difference": 0.0633, "mean_absolute_difference_as_percent_of_the_mean_size": 1.9, "mean_absolute_difference_in_changes_between_members_as_percent_of_their_mean_size": 4.0}, "r²SCAN+rVV10 against rev-vdW-DF2": {"on_each_member's_sign": {"agree": 9, "disagree": 0}, "on_each_pair's_order": {"agree": 35, "disagree": 1}, "mean_difference": 0.28, "mean_absolute_difference_as_percent_of_the_mean_size": 5.3, "mean_absolute_difference_in_changes_between_members_as_percent_of_their_mean_size": 8.3}}}, {"quantity": "the barrier from the face to the shallow state, in eV", "methods_and_checks": ["Plane-wave PAW DFT in VASP 6.6.1, with its usual datasets at 450 eV. rev-vdW-DF2 made the structures, from the proposals of the learned potential PET-MAD. RPBE, BEEF-vdW and r²SCAN+rVV10 are single points on those, with all lengths scaled to each one's own lattice. The face is an ideal one, in a small cell with no other defect, and energies are electronic unless they say otherwise. The shallow zone is the first 2 to 3 Å under the face, and the deep one the next as many. The values are for one atom going under, while any others stay on the face. Our check against measurements, mostly quoted ones, had only lone atoms in pure metals, with no halogen and only two on a lattice site. It added the interstitials' zero-point energies. For the deepest H's energy against the enthalpy of solution in the bulk, in 14 cases (H), rev-vdW-DF2 was off by a mean 0.11 eV (24% of their mean size), and by 21% in the changes between them, which met our mark. The first figure is 42% in RPBE, 52% in BEEF-vdW and 23% in r²SCAN+rVV10. For the face's state against the deepest, beside the enthalpy of segregation, in 15 cases (C, S, Si and H), rev-vdW-DF2 was off by a mean 0.29 eV (23% of their mean size), and by 56% in the changes between them, which missed our mark. The first figure is 25% in RPBE, 25% in BEEF-vdW and 30% in r²SCAN+rVV10. Those on a lattice site were off by 0.70 eV (50%) and 0.75 eV (79%), against measurements that we had marked beforehand as weak. For the barriers against measured ones, most of which are of diffusion in the bulk and were set beside the inner hop's, in 15 cases (C, H, N and O), rev-vdW-DF2 was off by a mean 0.24 eV (18% of their mean size), and by 34% in the changes between them, which missed our mark. The first figure is 17% in RPBE, 19% in BEEF-vdW and 19% in r²SCAN+rVV10."], "members": [{"member": "H", "note": "The top before the deep state is mainly a motion of other atoms than the one that goes in, so its prefactors are rough.", "rev-vdW-DF2": 1.35, "RPBE": 1.37, "BEEF-vdW": 1.41, "r²SCAN+rVV10": 1.4}, {"member": "C", "note": "The shallow state has one of the film's atoms 1.5 Å off its site, so its energy includes that rearrangement. The shallow state isn't the lowest that was found. A structure with one of the film's atoms moved by over 1.5 Å lies 0.90 eV lower, in rev-vdW-DF2 on the structures' mesh, and such structures weren't sought for themselves. The deep state isn't the lowest that was found. A structure with one of the film's atoms moved by over 1.5 Å lies 0.29 eV lower, in rev-vdW-DF2 on the structures' mesh, and such structures weren't sought for themselves. The top before the shallow state is mainly a motion of other atoms than the one that goes in, so its prefactors are rough. The top before the deep state is mainly a motion of other atoms than the one that goes in, so its prefactors are rough.", "rev-vdW-DF2": 1.81, "RPBE": 1.65, "BEEF-vdW": 1.75, "r²SCAN+rVV10": 2.02}, {"member": "O", "note": "The shallow state isn't the lowest that was found. A structure with one of the film's atoms moved by over 1.5 Å lies 0.85 eV lower, in rev-vdW-DF2 on the structures' mesh, and such structures weren't sought for themselves. The top before the deep state has a minimum on its outer side that lies 0.23 eV under that side's state, so the barrier from there is that much higher.", "rev-vdW-DF2": 2.63, "RPBE": 2.77, "BEEF-vdW": 2.7, "r²SCAN+rVV10": 2.67}, {"member": "F", "note": "The shallow state isn't the lowest that was found. A structure with one of the film's atoms moved by over 1.5 Å lies 0.38 eV lower, in rev-vdW-DF2 on the structures' mesh, and such structures weren't sought for themselves. The top before the shallow state is mainly a motion of other atoms than the one that goes in, so its prefactors are rough.", "rev-vdW-DF2": 4.9, "RPBE": 5.12, "BEEF-vdW": 4.98, "r²SCAN+rVV10": 4.94}], "agreement": {"margin": 0.05, "all methods": {"on_each_member's_sign": {"agree": 4, "disagree": 0}, "on_each_pair's_order": {"agree": 6, "disagree": 0}}, "RPBE against rev-vdW-DF2": {"on_each_member's_sign": {"agree": 4, "disagree": 0}, "on_each_pair's_order": {"agree": 6, "disagree": 0}, "mean_difference": 0.055, "mean_absolute_difference_as_percent_of_the_mean_size": 5.1, "mean_absolute_difference_in_changes_between_members_as_percent_of_their_mean_size": 11.0}, "BEEF-vdW against rev-vdW-DF2": {"on_each_member's_sign": {"agree": 4, "disagree": 0}, "on_each_pair's_order": {"agree": 6, "disagree": 0}, "mean_difference": 0.0375, "mean_absolute_difference_as_percent_of_the_mean_size": 2.5, "mean_absolute_difference_in_changes_between_members_as_percent_of_their_mean_size": 3.7}, "r²SCAN+rVV10 against rev-vdW-DF2": {"on_each_member's_sign": {"agree": 4, "disagree": 0}, "on_each_pair's_order": {"agree": 6, "disagree": 0}, "mean_difference": 0.085, "mean_absolute_difference_as_percent_of_the_mean_size": 3.2, "mean_absolute_difference_in_changes_between_members_as_percent_of_their_mean_size": 4.5}}}, {"quantity": "the barrier from the face to the deep state, in eV", "methods_and_checks": ["Plane-wave PAW DFT in VASP 6.6.1, with its usual datasets at 450 eV. rev-vdW-DF2 made the structures, from the proposals of the learned potential PET-MAD. RPBE, BEEF-vdW and r²SCAN+rVV10 are single points on those, with all lengths scaled to each one's own lattice. The face is an ideal one, in a small cell with no other defect, and energies are electronic unless they say otherwise. The shallow zone is the first 2 to 3 Å under the face, and the deep one the next as many. The values are for one atom going under, while any others stay on the face. Our check against measurements, mostly quoted ones, had only lone atoms in pure metals, with no halogen and only two on a lattice site. It added the interstitials' zero-point energies. For the deepest H's energy against the enthalpy of solution in the bulk, in 14 cases (H), rev-vdW-DF2 was off by a mean 0.11 eV (24% of their mean size), and by 21% in the changes between them, which met our mark. The first figure is 42% in RPBE, 52% in BEEF-vdW and 23% in r²SCAN+rVV10. For the face's state against the deepest, beside the enthalpy of segregation, in 15 cases (C, S, Si and H), rev-vdW-DF2 was off by a mean 0.29 eV (23% of their mean size), and by 56% in the changes between them, which missed our mark. The first figure is 25% in RPBE, 25% in BEEF-vdW and 30% in r²SCAN+rVV10. Those on a lattice site were off by 0.70 eV (50%) and 0.75 eV (79%), against measurements that we had marked beforehand as weak. For the barriers against measured ones, most of which are of diffusion in the bulk and were set beside the inner hop's, in 15 cases (C, H, N and O), rev-vdW-DF2 was off by a mean 0.24 eV (18% of their mean size), and by 34% in the changes between them, which missed our mark. The first figure is 17% in RPBE, 19% in BEEF-vdW and 19% in r²SCAN+rVV10."], "members": [{"member": "Si", "note": "The deep state has one of the film's atoms 1.4 Å off its site, so its energy includes that rearrangement. The deep state isn't the lowest that was found. A structure with one of the film's atoms moved by over 1.5 Å lies 1.17 eV lower, in rev-vdW-DF2 on the structures' mesh, and such structures weren't sought for themselves.", "rev-vdW-DF2": 8.52, "RPBE": 8.11, "BEEF-vdW": 8.23, "r²SCAN+rVV10": 8.91}, {"member": "P", "note": "The deep state has one of the film's atoms 1.4 Å off its site, so its energy includes that rearrangement.", "rev-vdW-DF2": 9.27, "RPBE": 8.93, "BEEF-vdW": 9.05, "r²SCAN+rVV10": 9.75}, {"member": "S", "note": "The top before the deep state is mainly a motion of other atoms than the one that goes in, so its prefactors are rough.", "rev-vdW-DF2": 9.95, "RPBE": 9.53, "BEEF-vdW": 9.66, "r²SCAN+rVV10": 10.57}], "agreement": {"margin": 0.05, "all methods": {"on_each_member's_sign": {"agree": 3, "disagree": 0}, "on_each_pair's_order": {"agree": 3, "disagree": 0}}, "RPBE against rev-vdW-DF2": {"on_each_member's_sign": {"agree": 3, "disagree": 0}, "on_each_pair's_order": {"agree": 3, "disagree": 0}, "mean_difference": -0.39, "mean_absolute_difference_as_percent_of_the_mean_size": 4.2, "mean_absolute_difference_in_changes_between_members_as_percent_of_their_mean_size": 5.6}, "BEEF-vdW against rev-vdW-DF2": {"on_each_member's_sign": {"agree": 3, "disagree": 0}, "on_each_pair's_order": {"agree": 3, "disagree": 0}, "mean_difference": -0.267, "mean_absolute_difference_as_percent_of_the_mean_size": 2.9, "mean_absolute_difference_in_changes_between_members_as_percent_of_their_mean_size": 4.9}, "r²SCAN+rVV10 against rev-vdW-DF2": {"on_each_member's_sign": {"agree": 3, "disagree": 0}, "on_each_pair's_order": {"agree": 3, "disagree": 0}, "mean_difference": 0.497, "mean_absolute_difference_as_percent_of_the_mean_size": 5.4, "mean_absolute_difference_in_changes_between_members_as_percent_of_their_mean_size": 16.1}}}]}